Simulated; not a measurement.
{"formula": "Ca5Ir", "space_group": "Pnma", "property": "electric field gradients and quadrupole couplings", "method": {"name": "r²SCAN", "program": "dft", "known_error": "These runs use's own PAW data, which differ from the ground state's."}, "notes": ["The gradients are for atoms at rest. Vzz is the tensor's principal value of largest size. A coupling is the size of eQVzz/h, for the isotope's tabulated quadrupole moment Q (Stone, IAEA, INDC(NDS)-0833, 2021). A site's number counts its element's sites in the structure's order.", "Spin–orbit coupling is left out, which can move the gradients at and beside Ir. In our tests it moved some heavy elements' by next to nothing, and Bi's in Bi₂Se₃ by over half."], "caution": "Some of these results are doubtful; see the notes after them.", "values": {"sites": {"Ca1": {"Vzz_1e21_V_per_m2": -3.7, "asymmetry": 0.38, "isotope": "43Ca", "quadrupole_coupling_size_MHz": 3.65, "highest_NQR_line_MHz": 0.771}, "Ca2": {"Vzz_1e21_V_per_m2": -2.23, "asymmetry": 0.87, "isotope": "43Ca", "quadrupole_coupling_size_MHz": 2.2, "highest_NQR_line_MHz": 0.434}, "Ca3": {"Vzz_1e21_V_per_m2": -1.73, "asymmetry": 0.13, "isotope": "43Ca", "quadrupole_coupling_size_MHz": 1.71, "highest_NQR_line_MHz": 0.365}, "Ir": {"Vzz_1e21_V_per_m2": 5.85, "asymmetry": 0.17, "Vzz_axis": "at 20° to its shortest bond (to Ca)", "isotope": "191Ir", "quadrupole_coupling_size_MHz": 115, "highest_NQR_line_MHz": 57.9}}}, "structure": {"cell": {"a": 7.621, "b": 15.756, "c": 6.798}, "sites": [["Ca", "4c", 0.091, 0.25, 0.1561], ["Ca", "8d", 0.034, 0.6463, 0.3215], ["Ca", "8d", 0.1943, 0.5667, 0.8586], ["Ir", "4c", 0.2602, 0.25, 0.5341]], "relaxed_in": "r²SCAN", "starting_structure": "a calculated one from the Materials Project"}, "ground_state": {"method": "r²SCAN", "program": "dft", "energy_above_hull_meV_per_atom": 0, "magnetic_order": null}, "notes_on_the_results": {"notes": ["By Löwdin's projections in the DFT code, Ir's d orbitals hold 8.41 electrons, and dxy + dx²−y² − (dxz + dyz)/2 − dz² is −0.01, with z along the axis of Vzz. These counts move charge from anions to cations, so they compare only between sites with like neighbours, and to about 0.03 electron. A positive imbalance makes Vzz more positive, but uneven p orbitals, which aren't counted, often outweigh it.", "The gradient at Ir is less sure than the known error says.", "At Ca1, Ca2 and Ca3, a coarser mesh of k-points may change the gradient by up to a quarter, or by 0.04 × 10²¹ V/m² where it is small.", "Where the asymmetry is near 1, Vzz's sign and axis say little."]}, "run_times": {"this_property": ["r²SCAN single point with electric field gradients (24 atoms, 252 k-points): 74 s on 16 vCPUs (Intel Xeon).", "r²SCAN single point with electric field gradients on a coarser k-mesh as a check (24 atoms, 120 k-points): 3.2 min on 4 vCPUs (Intel Xeon).", "r²SCAN single point (24 atoms, 120 k-points): 37 s on 16 vCPUs (AMD EPYC).", "Together these used 42 vCPU-minutes."]}}